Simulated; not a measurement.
{"material": "amorphous B₁O₀.₉₁N₀.₃₉ on InGaAs₂", "family": "amorphous insulators on silicon, germanium and other cubic channels", "design": {"channel": "InGaAs2", "host": "B", "guest": null, "share": 0.3, "nitrogen": 0.3}, "what": "band alignment of amorphous B₁O₀.₉₁N₀.₃₉ and InGaAs₂(001), as the mean of 10 stacks", "method": "A stack is periodic, with two abrupt interfaces on InGaAs₂(001), and has no native oxide, interlayer, hydrogen or fixed charge. Both of the channel's faces end in Ga and In. The insulator has just enough extra anions to take the electrons of the faces' cut bonds. The channel is an unstrained, ordered cell of eight atoms, and not a random alloy. The insulator was melted and quenched between the faces by the learned potential PET-MAD, with every mass set to 25 u, under restraints that keep the channel whole, its back bonds free of anions, the anions apart and the film unpolarised. Then r²SCAN relaxed it for up to about eight steps at one k-point, with the channel's inner planes held, and lined up the two sides by the potentials at their atoms. The insulator's edges are medians over 6 cells of the glass alone, which PET-MAD quenched and r²SCAN relaxed. They are from PBE0 with 1/ε∞ of exact exchange, in one snapshot of PET-MAD's zero-point and 300 K vibrations. The channel's edges are HSE06's at r²SCAN's lattice, with the valence edge raised as spin–orbit coupling raises r²SCAN's. The code is our DFT code, but for the channel's lattice and spin–orbit shift and the glass's ε∞, which are VASP's. The optical permittivity is from r²SCAN in VASP.", "check_against_measurements": {"summary": "This method failed its check, against internal photoemission from one group on 12 channels and photoemission from seven groups on silicon. Between channels, a change in the insulator's conduction edge over the channel's valence edge was 0.68 eV off (root mean square), where 0.5 was allowed and predicting no change gives 0.70. A change of insulator was 0.69 eV off for electrons, against 0.64, and 0.87 for holes, against 0.92. Without silica, both were about twice as far off as predicting no change. Against internal photoemission, the conduction edges of insulators other than silica lay 0.5 eV too low on silicon, on average, and 0.5 eV too high on germanium. Barriers for holes were 0.7 eV too high on average, and Al₂O₃'s and HfO₂'s on silicon 0.9 to 2.3 eV too high. Nine of the alloy channels weren't compared, SiGe among them. The channel's gap, which the barrier for electrons subtracts, is unchecked, as are the density, the permittivity and the bonds.", "properties": {}}, "caveats": ["The potential feels no long-range field, and it sets where the ions near the interface end up, and so the interface's dipole. Melting eight pairs again in r²SCAN moved their mean barriers by up to 0.7 eV, and the standard errors leave that out.", "A stack has a gap if r²SCAN gives it over 0.3 eV at its one k-point. The others are averaged in, and the mean is unsound if they are the majority.", "By our own rule, a cell is partly crystallised if its cations' strongest Bragg peak is over half a perfect crystal's. Glassy ones have 0.15 to 0.4 of it, and some lie between.", "The hybrid's gaps of these glasses can miss those of real films by about 2 eV either way. Silica's is 9.9 eV against a measured 8.9 (Afanas'ev and Stesmans, 2000)."], "percent_of_stacks_with_a_gap": 30.0, "channel_gap_ev": 0.52, "values": {"electron_barrier_ev": null, "hole_barrier_ev": null, "insulator_gap_ev": 8.107, "density_g_cm3": 1.68, "optical_permittivity": 2.305}, "standard_errors_of_sampling": {"electron_barrier_ev": 0.263, "hole_barrier_ev": 0.246, "insulator_gap_ev": 0.256, "density_g_cm3": 0.027, "optical_permittivity": 0.025}, "standard_deviation_between_stacks_ev": 0.612, "with_the_glass_edges_from": {"r2scan": {"electron_barrier_ev": null, "hole_barrier_ev": null}, "hse06": {"electron_barrier_ev": null, "hole_barrier_ev": null}, "dielectric_dependent_pbe0_at_rest": {"electron_barrier_ev": null, "hole_barrier_ev": null}}, "partly_crystallised_but_counted_with_the_rest": {"stacks": "0 of 10", "cells_of_the_glass": "0 of 6"}, "definitions": "The barrier for holes is the channel's valence edge less the insulator's, and that for electrons is the insulator's conduction edge less the channel's. By our own rule, the glass's valence edge passes over one filled level for every 20 anions, which in oxides usually puts it 0.2 to 0.7 eV under the highest, and with nitrogen can put it further. Its conduction edge passes over up to as many empty levels that are spread over fewer than ten atoms.", "notes_on_the_results": {"why_null": "Most of this design's stacks have no gap, so charge can cross their interfaces and pin the line-up. The mean barriers are left null, as are those of each stack with no gap."}, "run_times": ["r²SCAN and HSE06 on the channel's crystal in our DFT code (8 atoms): 279 s on 16 vCPUs (AMD EPYC).", "melt, quench and vibrations of the glass with PET-MAD, 6 runs (136 atoms): 3,403 to 3,578 s each on 4 vCPUs (AMD EPYC).", "r²SCAN relaxation of the glass in our DFT code, 6 runs (136 atoms): 225 to 454 s each on 16 vCPUs (AMD EPYC).", "levels of the glass in our DFT code, once with HSE06 and twice with dielectric-dependent PBE0, 6 runs (136 atoms): 219 to 426 s each on 16 vCPUs (AMD EPYC, Intel Xeon).", "melt and quench of the insulator on the channel with PET-MAD, 10 runs (292 atoms): 1,083 to 2,457 s each on 16 vCPUs (AMD EPYC, Intel Xeon).", "r²SCAN relaxation of the stack in our DFT code, 10 runs (292 atoms): 338 to 1,257 s each on 16 vCPUs (AMD EPYC, Intel Xeon)."]}